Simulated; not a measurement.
{"material": "amorphous C₈₄H₁₆ at 2.665 g/cm³", "family": "covalent amorphous films", "design": {"base": "C", "second": "H", "second_percent": 16, "third": null, "third_percent": 0, "fourth": null, "fourth_percent": 0, "packing": 85}, "nominal_atomic_percent": {"C": 84.0, "H": 16.0}, "method": "Learned potentials (NEPs) cooled 6 melts of about 112 atoms (starting temperature 4000 K) at 35 to 140 K/ps, at the design's density. Of several coolings of each, the amorphous one of lowest energy was annealed by the learned potential PET-MAD. The amorphous ones were 4 from NEP89. r²SCAN+rVV10 then relaxed each glass's atoms at 0 K. Springs hindered gas molecules from forming while it was hot, and where there is Si they also hinder any O from bonding to C or H. The density is an input. So fast a quench leaves far more dangling bonds than a real film has, and the composition may really crystallise or unmix. VASP then calculated the cells in r²SCAN+rVV10 at one k-point, without spin. A cell counts as relaxed if no force is over 0.15 eV/Å. A learned potential proposes how the ions follow a strain or a field, and directions in which it slides are pinned. That can leave one cell's modulus a fifth too high. The moduli are Voigt's averages, an upper bound. Neighbours are counted within 0.4 Å of the sum of their covalent radii but not across four-membered rings, and their means are over the atoms other than hydrogen. The mean bond length averages each kind of bond's median, and leaves out bonds to hydrogen. The formation energy is from the elements' crystals and molecules, whose runs had their own cutoff and k-meshes, with no correction. The electrons' responses are plain r²SCAN's. The spectrum is of independent electrons on a finer mesh, with the empty bands raised by HSE06's shift. The index is at 633 nm, from ε∞ in a finite field, with that spectrum's dispersion. A defect's absorption can pull a cell's index below √ε∞.", "check_against_measurements": {"summary": "Against measurements on deposited films, at their measured densities, this method's mean error, and its root-mean-square error in a change, were: Young's modulus 15% high and 31% (9 cases, and 4 with no value); index 31% high and 76% (10 cases, and 7 with no value); dielectric constant κ 4% low and 23% (13 cases, and 1 with no value). Over amorphous materials of all sorts, they were 1% high and 2% for 50 bond lengths, and 1% high and 13% for 53 coordination numbers. The index did no better than predicting no change. No formation energy or thermal conductivity was compared.", "properties": {"Young's modulus": {"bar": "missed, with an error in a change of 31%, against a bar of 22% and 143% for predicting no change", "least_change_taken_as_resolved": "37%"}, "dielectric constant κ": {"bar": "missed, with an error in a change of 23%, against a bar of 15% and 40% for predicting no change", "least_change_taken_as_resolved": "27%"}, "mean bond length": {"bar": "missed, with an error in a change of 2.7% among films, against a bar of 2% and 22% for predicting no change", "least_change_taken_as_resolved": "4%"}, "mean coordination number": {"bar": "missed, with an error in a change of 13% (15% among films), against a bar of 10% and 69% for predicting no change", "least_change_taken_as_resolved": "17%"}}, "failed": {"refractive index": "an error in a change of 76%, against a bar of 3.5% and 18% for predicting no change"}}, "density_g_per_cm3": {"mean": 2.665, "standard_error": 0.0, "cells": 4}, "youngs_modulus_gpa": {"mean": 442.007, "standard_error": 9.979, "cells": 4}, "mean_coordination": {"mean": 3.439, "standard_error": 0.029, "cells": 4}, "mean_bond_length_angstrom": {"mean": 1.486, "standard_error": 0.005, "cells": 4}, "formation_energy_ev_per_atom": {"mean": 0.484, "standard_error": 0.013, "cells": 4}, "pressure_gpa": {"mean": 15.541, "standard_error": 1.109, "cells": 4}, "reuss_lower_bound_on_youngs_modulus_gpa": 413.624, "neighbours": {"C": {"C": {"number": 3.249, "median_distance_angstrom": 1.486}, "H": {"number": 0.19, "median_distance_angstrom": 1.084}}, "H": {"C": {"number": 1.0, "median_distance_angstrom": 1.084}}}, "notes_on_the_results": {"remarks": ["2 of the 6 melts ended with crystallites or stacked layers, and are left out.", "Cell 1 gave no response to a field. Its gap in r²SCAN is under 0.25 eV, which is too narrow for a finite field.", "Cell 3 gave no response to a field. Its gap in r²SCAN is under 0.25 eV, which is too narrow for a finite field.", "Cell 4 gave no response to a field. Its gap in r²SCAN is under 0.25 eV, which is too narrow for a finite field.", "HSE06's highest filled and lowest empty levels at Γ, which may be a defect's, lie 0.35, 0.32, 0.36 eV apart in the cells. It puts the six levels on each side of the gap 0.56 eV further apart, on average, than r²SCAN does."]}, "run_times": ["melt and quenches on learned NEPs in LAMMPS, and an anneal on PET-MAD-S 1.6, 6 runs (112 to 113 atoms): 3,844 to 5,460 s each on 4 vCPUs (AMD EPYC, Intel Xeon).", "r²SCAN+rVV10 relaxation in VASP, 4 runs (112 to 113 atoms): 250 to 376 s each on 16 vCPUs (AMD EPYC, Intel Xeon).", "a step, with no result, 3 runs: 40 to 63 s each on 16 vCPUs (AMD EPYC, Intel Xeon).", "r²SCAN+rVV10 elastic constants in VASP, 4 runs (112 to 113 atoms): 368 to 812 s each on 16 vCPUs (AMD EPYC, Intel Xeon).", "HSE06 levels in VASP, 3 runs (112 to 113 atoms): 72 to 229 s each on 16 vCPUs (AMD EPYC, Intel Xeon).", "r²SCAN optical spectrum in VASP, 3 runs (112 to 113 atoms): 272 to 438 s each on 16 vCPUs (Intel Xeon)."]}